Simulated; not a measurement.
{"formula": "ZrNbO4F", "space_group": "P222_1", "property": "infrared spectrum", "method": {"name": "r²SCAN, from the harmonic vibrations at Γ and the Born charges", "program": "dft", "known_error": "In our tests of r²SCAN on 200 measured infrared and Raman lines of 41 crystals, half of the frequencies were within 1.6% and nine in ten within 7%, soft ones worst, but no intensity was compared with a measurement."}, "notes": ["By symmetry, the optical modes are 8A, seen in Raman spectra alone; and 12B1 + 9B2 + 10B3, seen in both Raman and infrared spectra.", "Only a few kinds of bond are examined in naming a mode's motion, so it may also stretch others.", "The lines are at their harmonic, transverse frequencies. Stability away from Γ wasn't calculated. Intensities are areas, averaged over directions and for a mole of the formula as it's written. A relative one has the largest as 100, and is null where symmetry forbids the line. Brackets give the direction of the field that is absorbed. Only the main shares of the kinetic energy are given.", "The remaining notes are on the crystal's structure and ground state.", "In a wide-gap oxide of Ti, V, Nb, Ta, Mo or W, the gap in r²SCAN is typically 0 to 15% below the measured edge of absorption, by our tests."], "structure": {"cell": {"a": 4.147, "b": 6.215, "c": 7.241}, "sites": [["Zr", "2c", 0, 0.4548, 0.25], ["Nb", "2a", 0.9051, 0, 0], ["O", "2a", 0.4809, 0, 0], ["O", "2c", 0, 0.1103, 0.25], ["O", "4e", 0.0151, 0.3097, 0.5554], ["F", "2d", 0.5, 0.4361, 0.25]], "relaxed_in": "r²SCAN", "starting_structure": "a calculated one, made by putting other elements into a structure from the Materials Project or the Crystallography Open Database and relaxing it with the learned potential PET-OMat"}, "values": {"infrared_active_lines": 31, "strongest_line_cm-1": 478, "its_intensity_km_per_mol": 1775, "total_intensity_km_per_mol": 9785, "highest_polar_longitudinal_frequency_cm-1": 930, "lines": [{"frequency_cm-1": 98, "symmetry": "B1 (∥ c)", "relative_intensity": 4, "raman_active": true, "kinetic_energy": "Zr 56%, O 22%"}, {"frequency_cm-1": 105, "symmetry": "B1 (∥ c)", "relative_intensity": 11, "raman_active": true, "kinetic_energy": "O 34%, Zr 30%, F 22%"}, {"frequency_cm-1": 115, "symmetry": "B3 (∥ a)", "relative_intensity": 0, "raman_active": true, "kinetic_energy": "Zr 48%, Nb 37%"}, {"frequency_cm-1": 130, "symmetry": "A", "relative_intensity": null, "raman_active": true, "kinetic_energy": "Nb 72%, O 26%"}, {"frequency_cm-1": 148, "symmetry": "B3 (∥ a)", "relative_intensity": 0, "raman_active": true, "kinetic_energy": "F 87%"}, {"frequency_cm-1": 153, "symmetry": "B1 (∥ c)", "relative_intensity": 5, "raman_active": true, "kinetic_energy": "Zr 54%, Nb 33%"}, {"frequency_cm-1": 158, "symmetry": "B2 (∥ b)", "relative_intensity": 1, "raman_active": true, "kinetic_energy": "O 58%, F 32%"}, {"frequency_cm-1": 158, "symmetry": "B1 (∥ c)", "relative_intensity": 2, "raman_active": true, "kinetic_energy": "F 65%, O 18%"}, {"frequency_cm-1": 167, "symmetry": "A", "relative_intensity": null, "raman_active": true, "kinetic_energy": "F 85%"}, {"frequency_cm-1": 176, "symmetry": "B2 (∥ b)", "relative_intensity": 57, "raman_active": true, "kinetic_energy": "F 49%, O 33%"}, {"frequency_cm-1": 211, "symmetry": "B3 (∥ a)", "relative_intensity": 0, "raman_active": true, "kinetic_energy": "Zr 54%, O 35%"}, {"frequency_cm-1": 218, "symmetry": "A", "relative_intensity": null, "raman_active": true, "kinetic_energy": "Zr 83%"}, {"frequency_cm-1": 224, "symmetry": "B1 (∥ c)", "relative_intensity": 18, "raman_active": true, "kinetic_energy": "O 91%"}, {"frequency_cm-1": 225, "symmetry": "B2 (∥ b)", "relative_intensity": 22, "raman_active": true, "kinetic_energy": "O 68%, Nb 24%"}, {"frequency_cm-1": 234, "symmetry": "B2 (∥ b)", "relative_intensity": 17, "raman_active": true, "kinetic_energy": "O 94%"}, {"frequency_cm-1": 247, "symmetry": "B1 (∥ c)", "relative_intensity": 0, "raman_active": true, "kinetic_energy": "O 76%, Nb 21%"}, {"frequency_cm-1": 258, "symmetry": "B1 (∥ c)", "relative_intensity": 24, "raman_active": true, "kinetic_energy": "O 85%"}, {"frequency_cm-1": 260, "symmetry": "B3 (∥ a)", "relative_intensity": 0, "raman_active": true, "kinetic_energy": "O 95%"}, {"frequency_cm-1": 281, "symmetry": "B2 (∥ b)", "relative_intensity": 4, "raman_active": true, "kinetic_energy": "O 83%"}, {"frequency_cm-1": 291, "symmetry": "B1 (∥ c)", "relative_intensity": 2, "raman_active": true, "kinetic_energy": "O 79%, Nb 19%"}, {"frequency_cm-1": 300, "symmetry": "A", "relative_intensity": null, "raman_active": true, "kinetic_energy": "O 87%"}, {"frequency_cm-1": 305, "symmetry": "B1 (∥ c)", "relative_intensity": 0, "raman_active": true, "kinetic_energy": "O 66%, Nb 33%"}, {"frequency_cm-1": 325, "symmetry": "B3 (∥ a)", "relative_intensity": 26, "raman_active": true, "kinetic_energy": "O 77%"}, {"frequency_cm-1": 356, "symmetry": "B2 (∥ b)", "relative_intensity": 3, "raman_active": true, "kinetic_energy": "Nb 45%, O 42%"}, {"frequency_cm-1": 389, "symmetry": "B2 (∥ b)", "relative_intensity": 51, "raman_active": true, "kinetic_energy": "O 83%, Zr 15%"}, {"frequency_cm-1": 391, "symmetry": "A", "relative_intensity": null, "raman_active": true, "kinetic_energy": "O 96%"}, {"frequency_cm-1": 400, "symmetry": "B3 (∥ a)", "relative_intensity": 2, "raman_active": true, "kinetic_energy": "O 67%, Zr 30%"}, {"frequency_cm-1": 420, "symmetry": "B2 (∥ b)", "relative_intensity": 41, "raman_active": true, "kinetic_energy": "Nb 64%, O 21%"}, {"frequency_cm-1": 465, "symmetry": "B1 (∥ c)", "relative_intensity": 2, "raman_active": true, "kinetic_energy": "F 86%"}, {"frequency_cm-1": 469, "symmetry": "B3 (∥ a)", "relative_intensity": 23, "raman_active": true, "kinetic_energy": "F 86%"}, {"frequency_cm-1": 478, "symmetry": "B1 (∥ c)", "relative_intensity": 100, "raman_active": true, "kinetic_energy": "O 92%", "motion": "stretches Nb–O"}, {"frequency_cm-1": 504, "symmetry": "A", "relative_intensity": null, "raman_active": true, "kinetic_energy": "O 98%"}, {"frequency_cm-1": 642, "symmetry": "B3 (∥ a)", "relative_intensity": 0, "raman_active": true, "kinetic_energy": "O 100%", "motion": "stretches Nb–O"}, {"frequency_cm-1": 677, "symmetry": "B1 (∥ c)", "relative_intensity": 20, "raman_active": true, "kinetic_energy": "O 97%", "motion": "stretches Nb–O"}, {"frequency_cm-1": 710, "symmetry": "B2 (∥ b)", "relative_intensity": 38, "raman_active": true, "kinetic_energy": "O 95%"}, {"frequency_cm-1": 772, "symmetry": "A", "relative_intensity": null, "raman_active": true, "kinetic_energy": "O 93%", "motion": "stretches Nb–O"}, {"frequency_cm-1": 784, "symmetry": "B3 (∥ a)", "relative_intensity": 75, "raman_active": true, "kinetic_energy": "O 88%", "motion": "stretches Nb–O"}, {"frequency_cm-1": 813, "symmetry": "A", "relative_intensity": null, "raman_active": true, "kinetic_energy": "O 94%", "motion": "stretches Nb–O"}, {"frequency_cm-1": 894, "symmetry": "B3 (∥ a)", "relative_intensity": 0, "raman_active": true, "kinetic_energy": "O 99%", "motion": "stretches Nb–O"}]}, "ground_state": {"method": "r²SCAN", "program": "dft", "energy_above_hull_meV_per_atom": 37, "magnetic_order": "none"}, "notes_on_the_results": {"notes": ["The Born charges, as means over directions and each element's atoms, are 5.53 for Zr, 6.44 for Nb, −2.62 for O and −1.50 for F. A line's dipole needn't follow from the mean Born charges, since their principal values run from −4.94 to −0.93 for O and from −2.96 to −0.74 for F."]}, "run_times": {"this_property": ["r²SCAN DFPT Γ-point phonons, permittivity and Born charges with their ground state (14 atoms, 48 k-points, further k-points of its own for the field's response): 77 s on 4 vCPUs (Intel Xeon 6975P-C)."]}}